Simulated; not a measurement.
{"formula": "Be2SeS", "space_group": "I-42d", "property": "point defect", "of": {"defect": "Se on S's site"}, "method": {"name": "HSE06 supercell at one k-point, with the atoms held where r²SCAN left them after a search in PBEsol, and corrected for its size", "program": "VASP 6.6.1, with our DFT code for the band gap and the permittivities, and pydefect 0.10.1 for the correction"}, "notes": ["Charges from +2 to −2 were calculated, in a supercell of 64 atoms whose images lie 10.0 Å apart. There, at one mean-value k-point, away from Γ, VASP relaxed twelve defect structures with PBEsol, and then, with r²SCAN, the best at each charge that the defect held. A relaxation stops, often at its first step in the second functional, once it is predicted to gain under 4 meV more in the first or 8 meV in the second, and that gain is counted. One that runs out of steps may have up to 50 meV left. The size correction (after Kumagai and Oba) uses a static permittivity of 7.3.", "VASP then ran HSE06 on one of the defect's structures and on the perfect cell, with the atoms held. Those are the states that were stable in r²SCAN or might become so, and the hybrid hasn't tested any other charge. The valence-band top is the perfect cell's highest level, moved by r²SCAN's step from its k-point to the true top, and the gap of 3.7 eV is HSE06's by our DFT code.", "An electron that might trap itself beside it wasn't sought. Only the nearest neighbours are listed, so longer bonds may be left out.", "The remaining notes are on the crystal's structure and ground state.", "The gap in r²SCAN is typically 20 to 30% too narrow, by our tests."], "caution": "Some of these results are doubtful; see the notes after them.", "structure": {"cell": {"a": 5.015, "c": 10.022}, "sites": [["Be", "8d", 0.268, 0.25, 0.125], ["Se", "4a", 0, 0, 0], ["S", "4b", 0, 0, 0.5]], "relaxed_in": "r²SCAN", "starting_structure": "a calculated one from the Alexandria database"}, "values": {"host_band_gap_eV": 3.7, "stable_charges": [0], "transition_levels": []}, "ground_state": {"method": "r²SCAN", "program": "our DFT code", "energy_above_hull_meV_per_atom": 10, "magnetic_order": "none"}, "notes_on_the_results": {"notes": ["The defect is neutral at every Fermi level, with no level found in the gap. No positive state was found to be stable in the gap. No negative state was found to be stable in the gap.", "Counting from the valence-band top, the study from r²SCAN's energies, in the same gap, has no level in the gap.", "At a charge of 0, it has 4 Be at 2.21 Å, where S had 4 Be at 2.12 Å.", "HSE06 often makes so wide a gap too narrow, by a few tenths of an eV or, in the widest, by over 2 eV, so levels may lie further from one edge or both than is given, and one just inside the true gap may be missed."], "on_the_method": {"known_error": "This sort of defect wasn't checked systematically, but donors' levels deeper than 0.1 eV were 0.3 eV from measured ones on average, and anion vacancies' 0.5 eV."}}, "run_times": {"this_property": ["Our DFT code, r²SCAN single point (8 atoms, 75 k-points): 5 s on 4 vCPUs (Intel Xeon).", "Our DFT code, HSE06 single point with band energies (8 atoms, 75 k-points, bands at 1 k-point): 10 s on 16 vCPUs (AMD EPYC).", "Our DFT code, r²SCAN single point with band energies (8 atoms, 147 k-points, bands at 4 k-points): 6 s on 4 vCPUs (Intel Xeon).", "Our DFT code, r²SCAN DFPT Γ-point phonons, permittivity and Born charges with their ground state (8 atoms, 75 k-points, further k-points of its own for the field's response): 25 s on 4 vCPUs (AMD EPYC).", "pydefect, finite-size charge corrections, 10 runs: 2 to 3 s each on 4 vCPUs, summing to 26 s.", "Its runs, timed or not, include those on the perfect crystal, and the semilocal search for the defect's structures."]}}